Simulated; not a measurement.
{"formula": "LiV3Cl8", "space_group": "R-3m", "property": "magnetic ordering temperature, exchange couplings and magnons", "method": {"name": "r²SCAN linear response, with a classical Monte Carlo", "program": "The DFT code and UppASD 6.0.2"}, "notes": ["These values belong to the calculated collinear order, which may well not be the real one, and another order would have others.", "The spins are turned slightly, with all the electrons free to relax, and the energy is mapped on E = −Σ J e·e over pairs of unit vectors, so a positive J favours parallel spins.", "The response leaves out the U with which the crystal was relaxed.", "The Curie–Weiss temperature is much rougher than an ordering temperature, and can have the wrong sign where couplings compete.", "A coupling's neighbours are the number of such pairs that an atom of its first site has, on average.", "An element's sites are numbered as they come in the structure.", "The remaining notes are on the crystal's structure and ground state.", "r²SCAN+U+rVV10 can choose the wrong magnetic order, or give one to a crystal that really has none."], "caution": "Some of these results are doubtful; see the notes after them.", "values": {"curie_temperature_K": 21, "mean_field_temperature_K": 29, "curie_weiss_temperature_K": 29, "model_keeps_the_order": true, "magnon_bandwidth_meV": 9.0, "spin_wave_stiffness_meV_Å2": 20, "exchange_stiffness_pJ_per_m": 0.25, "mean_spins_with_what_they_induce_μB": {"V": 2.67}, "chief_couplings": [{"pair": "V–V", "distance_Å": 3.59, "neighbours": 4, "J_meV": 1.46}, {"pair": "V–V", "distance_Å": 6.11, "neighbours": 4, "J_meV": 0.12}, {"pair": "V–V", "distance_Å": 6.22, "neighbours": 4, "J_meV": 0.05}, {"pair": "V–V", "distance_Å": 7.09, "neighbours": 2, "J_meV": 0.35}, {"pair": "V–V", "distance_Å": 7.09, "neighbours": 4, "J_meV": -0.03}, {"pair": "V–V", "distance_Å": 7.18, "neighbours": 2, "J_meV": 0.48}, {"pair": "V–V", "distance_Å": 7.18, "neighbours": 4, "J_meV": -0.18}]}, "structure": {"cell": {"a": 7.179, "c": 17.241}, "sites": [["Li", "3a", 0, 0, 0], ["V", "9e", 0.5, 0, 0], ["Cl", "6c", 0, 0, 0.2529], ["Cl", "18h", 0.1613, 0.8387, 0.5894]], "relaxed_in": "r²SCAN+U+rVV10 (U = 1 eV on V)", "starting_structure": "a guess, made by putting other elements into another crystal's structure, and relaxing or resizing it with learned potentials"}, "ground_state": {"method": "r²SCAN+U+rVV10", "program": "dft", "energy_above_hull_meV_per_atom": 0, "magnetic_order": "ferromagnetic", "kind_of_order_is_decided_in_this_method": false}, "notes_on_the_results": {"notes": ["An oxide or a halide without a gap is often a false metal, whose couplings can be far from the real crystal's.", "In this calculation it is a metal. The moment on Cl1 (0.10 μB) counts as induced, and not as a spin. Induced moments are by Hirshfeld's partitioning.", "All of one atom's couplings add up to: V +7.58 meV. The model fades them out between 12 and 24 Å, and each sum is of the faded ones, though the chief couplings are given whole.", "In the model this order is stable against every small turn, so no spiral, canting or other order lies lower.", "The magnons are from linear spin-wave theory without anisotropy. Their stiffness is the geometric mean of three principal values that run from 17 to 21 meV Å². The higher magnons would be broadened by the electrons' spin flips.", "The response is on a k-mesh of 343 points, with a smearing of 0.1 eV. The DFT code warned that this smearing is too wide for a gap on that mesh, so the couplings may be far from those at 0 K.", "A metal's distant couplings converge slowly. In our test on 142 metals of up to 16 atoms, by the force theorem, a k-mesh 1.5 times as fine, with the couplings faded out by 36 Å, changed the mean-field temperature by a median 1%. It changed those stiffnesses and magnon speeds that we would give as values by a median 3%, and one in ten by over 14%, and it reversed the order's stability against small turns in 9 of the metals.", "The remaining notes are on the crystal's structure and ground state.", "The crystal's relaxation began in space group C2/m with 12 atoms in the primitive cell, and ended within 0.03 Å of the higher symmetry of space group R-3m.", "The magnetic order is undecided, since the lowest states are too close to rank with confidence.", "The ground state's Fermi level lies about 0.2 eV below a gap of about 2.4 eV, with 1 hole between them for every 12 atoms.", "The crystal comes out as a metal with its U, which suits insulators: a U favours moments, and an order of charges or orbitals that would open a gap can be missed."]}, "run_times": {"this_property": ["r²SCAN single point (12 atoms, 4×4×4 k-mesh, spin-polarised, light settings): 23 s on 4 vCPUs (Intel Xeon).", "r²SCAN single point with exchange couplings (12 atoms, 7×7×7 k-mesh, spin-polarised): 7.3 min on 4 vCPUs (Intel Xeon).", "UppASD, classical Heisenberg Monte Carlo temperature scan with the model's ground state and spin waves (3 spins and 1,026 couplings per cell, supercells of some thousands of spins): 3.2 min on 2 vCPUs (Intel Xeon).", "Together these used 37 vCPU-minutes."]}}